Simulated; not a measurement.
{"material": "amorphous Sb₄₀Ge₂₅Te₃₅", "nominal_atomic_percent": {"Ge": 25.0, "Sb": 40.0, "Te": 35.0}, "how_its_cells_were_made": "A learned potential (a NEP) cooled 6 melts of about 100 atoms (starting temperature 1200 K) at 0.7 K/ps, under 0.3 GPa, and another, PET-MAD, annealed them. VASP, in r²SCAN+rVV10 without spin, then relaxed each glass's atoms and volume at 0 K. The melts were cooled under a load, which was chosen to bring six trial glasses near their measured densities. So fast a quench leaves more disorder than a real glass has, and the composition may really crystallise or unmix.", "cell": "Number 1 of 6. One cell's values scatter about the glass's.", "atoms_in_the_cell": {"Ge": 25, "Sb": 40, "Te": 35}, "structure": {"method": "A learned potential's quench, last relaxed in r²SCAN+rVV10 by our DFT code.", "cubic_cell_side_angstrom": 14.658, "positions_angstrom": {"Ge": [[3.54, 14.02, 3.58], [5.61, 10.9, 14.46], [1.59, 13.94, 10.67], [6.84, 8.24, 12.05], [13.19, 0.58, 13.2], [12.43, 3.01, 13.33], [1.32, 10.95, 0.81], [4.29, 2.17, 1.35], [6.51, 2.79, 2.37], [12.59, 13.66, 11.36], [8.69, 3.69, 8.58], [10.71, 11.98, 2.72], [4.36, 12.2, 7.46], [8.85, 5.82, 10.01], [7.36, 4.69, 13.61], [0.03, 10.78, 8.14], [12.31, 6.52, 0.77], [10.92, 9.85, 1.4], [5.94, 8.07, 8.22], [9.08, 9.89, 9.36], [6.88, 5.87, 11.44], [8.44, 7.68, 8.41], [7.1, 10.52, 3.3], [7.79, 2.22, 13.29], [14.58, 6.77, 7.72]], "Sb": [[12.0, 13.78, 5.78], [12.04, 11.01, 11.69], [12.98, 10.49, 14.42], [1.78, 7.43, 9.63], [9.25, 9.46, 12.04], [1.89, 5.29, 3.01], [4.44, 4.24, 14.3], [10.38, 3.02, 1.2], [11.36, 9.62, 5.81], [13.12, 11.73, 4.01], [6.17, 0.62, 11.86], [7.34, 11.96, 9.2], [5.63, 9.82, 10.32], [13.13, 2.36, 9.2], [10.0, 7.07, 6.26], [9.91, 5.95, 14.2], [12.94, 4.55, 11.06], [10.77, 7.0, 11.6], [12.6, 3.66, 6.65], [10.44, 0.15, 10.15], [3.96, 8.8, 2.74], [4.14, 11.51, 12.24], [4.02, 6.15, 8.09], [4.64, 4.71, 10.54], [1.42, 0.53, 7.04], [5.98, 0.11, 6.48], [12.25, 1.02, 2.07], [0.45, 3.65, 14.63], [10.15, 0.07, 3.75], [1.32, 2.83, 8.85], [8.2, 1.11, 1.06], [1.8, 2.39, 2.43], [5.39, 8.22, 14.28], [2.19, 5.97, 0.22], [3.25, 9.32, 5.46], [9.78, 2.31, 5.55], [0.96, 0.11, 14.31], [6.32, 5.37, 1.52], [8.76, 8.49, 0.54], [6.94, 2.55, 5.1]], "Te": [[7.86, 11.74, 0.84], [3.88, 11.59, 1.68], [13.46, 4.55, 2.1], [8.56, 14.45, 7.48], [13.68, 7.86, 13.62], [6.0, 9.6, 6.12], [1.71, 1.66, 11.73], [0.33, 13.16, 2.26], [6.22, 13.7, 3.9], [6.27, 2.63, 9.48], [0.72, 4.54, 6.41], [8.05, 7.92, 3.18], [13.82, 1.25, 5.18], [7.07, 4.94, 6.62], [3.26, 1.75, 5.22], [12.14, 8.05, 2.87], [4.7, 0.09, 14.43], [8.49, 13.17, 11.6], [2.5, 12.16, 5.44], [9.9, 4.42, 3.63], [2.7, 10.49, 8.8], [11.34, 13.97, 14.64], [1.01, 5.26, 11.36], [14.29, 9.63, 10.61], [9.15, 11.39, 4.89], [14.4, 8.74, 6.05], [1.13, 12.35, 12.81], [4.48, 5.89, 3.93], [3.67, 14.3, 9.1], [11.28, 10.91, 8.35], [2.97, 9.06, 13.01], [1.13, 8.71, 2.41], [11.95, 6.31, 8.3], [9.99, 2.51, 11.76], [14.11, 13.58, 9.16]]}}, "density": {"method": "The volume that VASP's r²SCAN+rVV10 gave after the learned potential's quench.", "known_error": "It was about 4% under the measured density in 32 chalcogenide glasses and films.", "g_per_cm3": 5.88}, "thermal_conductivity": {"method": "Calculated by the harmonic theory of Allen and Feldman, in r²SCAN+rVV10 without spin, by our plane-wave PAW DFT code. That relaxed the cell's atoms again at its volume, to 0.003 eV/Å, and found its force constants by perturbation theory, at 300 eV and Γ. They were interpolated to 4×4×4 wavevectors. The long-ranged forces of the Born charges are left out in this cell, where the filled and empty levels at that k-point, which may be a defect's, lie within 0.5 eV, and the levels there are smeared by 0.05 eV. A mode's diffusivity sums its couplings to the others by the heat flux, and we gave that sum's delta function a Gaussian's standard deviation of 0.3 meV, which is four spacings of the lower half of the modes. The modes have Bose–Einstein statistics, and the structure is frozen at every temperature. Anharmonicity, the long free paths of sound waves, any electrons' heat and a film's interfaces are left out.", "known_error": "It usually reads low, and it failed its check on changes. For about 35 chalcogenide glasses and films at room temperature, it gave a median of about 0.75 of the measured value, and 0.6 to 1.15 for eight in ten. Most bulk selenides read about 0.7, as did Ge₂Sb₂Te₅, the best-measured film, while one laboratory's films and two Te-rich glasses mostly read high. It followed the changes among bulk Ge–Ga–Se glasses, but among like tellurides it did worse than assuming none. Other temperatures are unchecked, and many such glasses soften or crystallise below 600 K.", "cautions": ["Some of these results are doubtful; see the notes after them."], "at_300_k_w_per_m_k": 0.166, "along_x_y_and_z_at_300_k_w_per_m_k": [0.162, 0.157, 0.179], "by_temperature_w_per_m_k": {"100 K": 0.157, "150 K": 0.162, "200 K": 0.165, "250 K": 0.166, "300 K": 0.166, "400 K": 0.167, "500 K": 0.167, "600 K": 0.167}, "notes_on_the_results": {"cautions": ["In this cell, some interpolated modes away from Γ are imaginary, and are left out."]}}, "run_times": ["r²SCAN+rVV10 relaxation, perturbation theory and Allen–Feldman sums in our DFT code (100 atoms): 1,109 s on 16 vCPUs (AMD EPYC)."]}